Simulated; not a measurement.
{"formula": "FePd6Sb", "space_group": "P4/mmm", "property": "Bader charges", "method": {"name": "r²SCAN, with Bader's analysis of the density", "program": "our DFT code", "known_error": "In our tests on over 100 crystals, our DFT code's and VASP's mean charges of an element differed by 0.01 e in the median, and by about 0.3 e at most, in perchlorates, where our DFT code's match a calculation with all the electrons."}, "notes": ["A Bader charge is not an oxidation state: in a salt it's usually smaller, and in an alloy it also counts how the atoms share the space.", "Our own script averages the atoms' charges, and gives any maximum of the density on a bond between two like atoms of a non-metal or metalloid to those atoms.", "Electrons between the atoms, as in an electride, count as an atom's unless the density has a maximum there.", "The values leave out spin–orbit coupling.", "The remaining notes are on the crystal's structure and ground state.", "r²SCAN puts the magnetic metals Cr, Fe and Co too low in energy beside many of their compounds, so one that has been made can seem unstable, most of all where that element is among its competing phases.", "r²SCAN can give a metal moments that are too large, or that the real one lacks, and can choose the wrong order."], "structure": {"cell": {"a": 3.955, "c": 7.827}, "sites": [["Fe", "1a", 0, 0, 0], ["Pd", "1c", 0.5, 0.5, 0], ["Pd", "1d", 0.5, 0.5, 0.5], ["Pd", "4i", 0, 0.5, 0.2392], ["Sb", "1b", 0, 0, 0.5]], "relaxed_in": "r²SCAN", "starting_structure": "a calculated one from the Alexandria database"}, "values": {"mean_charges_e": {"Fe": 0.86, "Pd": -0.25, "Sb": 0.65}, "mean_basin_volumes_Å3": {"Fe": 11.0, "Pd": 15.7, "Sb": 17.0}}, "ground_state": {"method": "r²SCAN", "program": "our DFT code", "energy_above_hull_meV_per_atom": 29, "magnetic_order": "antiferromagnetic"}, "run_times": {"this_property": ["Our DFT code, r²SCAN single point with Bader charges (16 atoms, 392 k-points, spin-polarised): 56 s on 16 vCPUs (AMD EPYC)."]}}